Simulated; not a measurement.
{"subject": "Diffusion of one Au adatom at an A step (with a square microfacet) of Hf(0001)", "series": ["Adatoms at an A step (with a square microfacet) of Hf(0001), in which the adatom changes", "Au adatoms at an A step (with a square microfacet) of metals' close-packed faces, in which the substrate's metal changes"], "substrate": "The cell has Hf₁₀₈ and one adatom, in 9.48 × 22.45 Å at 90°, and is 25.9 Å high. It was cut from the hcp crystal (a = 3.160 Å in PBEsol, and r²SCAN+rVV10's c/a of 1.577), with close-packed rows along x, and its lowest 54 atoms are held. The slab is the vicinal (1 0 -1 8) face, whose straight steps have no kinks and lie only four or five rows apart. The clean slab was relaxed in each semilocal method, also from one random shake, which found nothing lower by over 0.02 eV. No other reconstruction was tried, whatever the real face does.", "method": {"PBEsol": "Plane-wave PAW in the DFT code, with a cutoff of 420 eV (the middle of a smooth one), 4 × 2 k-points shifted off Γ, Gaussian smearing of 0.15 eV extrapolated to zero, and a dipole correction. Sites and saddles were run without spin, unless a test of each found a lower magnetic state. Each site and saddle is converged to 0.03 eV/Å on DFT's own forces, and each saddle's DFT curvature along its path is negative or nearly zero, unless a doubt says otherwise. Forces had an SCF tolerance of 1e-6 eV an atom, which is looser than the default. Each energy had the default, and the program's search for lower electronic states. In a magnetic slab that search keeps the order of the slab's moments.", "r²SCAN+rVV10": "Converged in the same way at its own lattice constant (+0.8%), with a cutoff of 450 eV. Its points began at PBEsol's, and it had no search of its own for other sites or paths.", "RPBE": "Converged in the same way at its own lattice constant (+2.3%), with a cutoff of 420 eV. Its points began at PBEsol's, and it had no search of its own for other sites or paths.", "search": "The learned potential PET-MAD-S v1.6.0 and then PET-OMAD-S v1.0.0, corrected to this case's 41 PBEsol points, proposed the structures. From 21 unlike places it found 8 sites and traced 6 paths between sites, and 3 exchanges with one surface atom, of which DFT followed the lowest if it came within about 0.6 eV of the hops. Every energy here is DFT's, but which sites a saddle joins, and the stability of each point in other directions, rest on that corrected potential.", "left_out": "The energies have no zero-point or thermal part, and no spin–orbit coupling. The cell is neutral, and the surface has no defects but those named."}, "known_errors": ["Against 5 measured barriers along steps, r²SCAN+rVV10's median error is 35% (0.27 eV), and against 10 measured Ehrlich–Schwoebel barriers it is 0.15 eV (120% of their mean size), with 0.68 eV the worst. PBEsol's are 39% and 136%, and RPBE's 30% and 98%. Always guessing the median measured value would err by 18% and 0.05 eV (44%), so both miss our marks. It was noticed afterwards that one measured descent probably counts from a trap at the step's brink. Counted so, r²SCAN+rVV10's median error falls to 0.10 eV (85%), which still misses. Real steps have kinks, at which descent can be easier. On flat faces, mostly of metals, r²SCAN+rVV10's barriers have a median error of 26% against 87 measurements, which misses our mark of 20%.", "Against 26 measured adsorption energies of metal atoms, nearly all on metals, r²SCAN+rVV10's median error is 26% (0.53 eV; always guessing the measured median gives 15%), and it binds too strongly in 21. That misses our mark of 10%.", "A harder search from other starts, begun on another potential, was made for 7 random cases of this sort (1 slower one had not ended, and may do worse). It changed none of 27 barriers by over 0.03 eV, and 1 more had a value in only one of the searches. Rearranged structures are only met by chance, and it met one over 0.1 eV below the usual search's lowest in none of those cases.", "In 4 random cases at steps, one more layer with a finer k-mesh and more vacuum changed barriers by a mean of 0.02 eV (4% of their mean size) and at most 0.05 eV, and adsorption energies by a mean of 0.01 eV (1% or less of their mean size) and at most 0.01 eV. It changed one case's Ehrlich–Schwoebel barriers by more, from +0.09 to -0.06 eV by a hop, and from -0.07 to -0.16 by exchange. Wider terraces weren't tried. "], "meanings": "An adsorption energy is from the clean slab and the free atom, and is negative where the atom binds. The terrace's hop runs along the step, between the first and second rows behind the edge's own. A barrier for descending counts from the lowest site at the brink, or from the terrace's if the brink has none. An Ehrlich–Schwoebel barrier is the descent's saddle less that of the terrace's hop. In an exchange the adatom takes the place of an atom of the edge, and pushes it out to the step's foot. Exchange on the terrace and along the foot isn't covered, though on some (100) faces it is the terrace's easier move.", "doubts": ["Some of these results are doubtful; see the notes after them."], "energies_eV": {"barrier for hopping on the terrace": {"PBEsol": 0.253, "r²SCAN+rVV10": 0.259, "RPBE": 0.24}, "barrier for hopping along the step's foot": {"PBEsol": 0.471, "r²SCAN+rVV10": 0.486, "RPBE": 0.386}, "barrier for descending by a hop": {"PBEsol": 0.542, "r²SCAN+rVV10": 0.509, "RPBE": 0.358}, "Ehrlich–Schwoebel barrier, by a hop": {"PBEsol": 0.491, "r²SCAN+rVV10": 0.396, "RPBE": 0.298}, "barrier for descending by exchange": {"PBEsol": 0.785, "r²SCAN+rVV10": 0.937, "RPBE": 1.019}, "Ehrlich–Schwoebel barrier, by exchange": {"PBEsol": 0.734, "r²SCAN+rVV10": 0.824, "RPBE": 0.959}, "energy at the step's foot, from the terrace": {"PBEsol": -0.413, "r²SCAN+rVV10": -0.479, "RPBE": -0.226}, "adsorption energy at the step's foot": {"PBEsol": -5.248, "r²SCAN+rVV10": -5.4, "RPBE": -4.172}}, "agreement_between_methods": ["The barrier for hopping along the step's foot spans 0.100 eV among these 3 methods, or 22% of their mean size.", "The adsorption energy at the step's foot spans 1.228 eV among these 3 methods, or 25% of their mean size.", "Of descent by a hop and descent by exchange, descent by a hop is lower in PBEsol, r²SCAN+rVV10 and RPBE.", "They agree on the sign of each energy that more than one of them gives."], "rates_per_second": {"about": "At 25, 100, 250 and 400 °C, for crossing one copy of that saddle from the site that its barrier counts from, by transition-state theory with no tunnelling or recrossing. Every method takes PBEsol's prefactors, which treat the adatom alone, on a held slab, as a quantum harmonic oscillator. The prefactors haven't been checked against measurements, and an error of 0.1 eV in a barrier changes a rate 49-fold at 25 °C and 5.6-fold at 400 °C.", "hopping on the terrace": {"prefactor": "1.4e12, 1.4e12, 1.4e12, 1.4e12 (from vibrations of 1.8, 1.8 and 3.3 THz at the site, and 2.3 and 3.3 THz across the saddle)", "PBEsol": "7.5e7, 5.4e8, 5.2e9, 1.8e10", "r²SCAN+rVV10": "5.9e7, 4.5e8, 4.5e9, 1.6e10", "RPBE": "1.2e8, 8.1e8, 6.9e9, 2.3e10", "fastest_over_slowest": "2.1, 1.8, 1.5, 1.4"}, "hopping along the step's foot": {"prefactor": "1.9e12, 1.9e12, 1.9e12, 1.9e12 (from vibrations of 1.9, 2.1 and 2.8 THz at the site, and 1.8 and 3.3 THz across the saddle)", "PBEsol": "2.0e4, 8.1e5, 5.4e7, 5.5e8", "r²SCAN+rVV10": "1.1e4, 5.1e5, 3.9e7, 4.3e8", "RPBE": "5.6e5, 1.1e7, 3.5e8, 2.4e9", "fastest_over_slowest": "49, 22, 9.2, 5.6"}, "descending by a hop": {"prefactor": "1.6e12, 1.6e12, 1.6e12, 1.6e12 (from vibrations of 1.7, 1.7 and 3.3 THz at the site, and 2.0 and 3.2 THz across the saddle)", "PBEsol": "1.1e3, 7.4e4, 9.3e6, 1.4e8", "r²SCAN+rVV10": "3.9e3, 2.1e5, 1.9e7, 2.4e8", "RPBE": "1.4e6, 2.3e7, 5.5e8, 3.2e9", "fastest_over_slowest": "1.3e3, 3.1e2, 59, 24"}, "descending by exchange": {"prefactor": "1.4e12, 1.4e12, 1.4e12, 1.4e12 (assumed to be that for hopping on the terrace, so these rates may be tenfold off or more)", "PBEsol": "7.6e-2, 3.5e1, 3.9e4, 1.9e6", "r²SCAN+rVV10": "2.1e-4, 3.1e-1, 1.3e3, 1.4e5", "RPBE": "8.5e-6, 2.4e-2, 2.2e2, 3.3e4", "fastest_over_slowest": "9.0e3, 1.4e3, 1.8e2, 56"}}, "sites_and_saddles_in_PBEsol": {"terrace site": {"nearest_neighbours_A": "2 Hf at 2.72, 1 Hf at 2.73", "distance_beyond_the_edge's_row_A": -4.4, "height_over_the_edge's_row_A": 2.05, "most_displaced_atom_of_the_slab": "Hf, by 0.05 Å", "adatom's_Hirshfeld_moment_muB": 0.0, "change_in_the_work_function_eV": -0.02, "atoms_around_the_adatom_A": "Au 0.00 0.00 0.00; Hf 1.62 -0.52 -2.12; Hf -1.62 -0.52 -2.12; Hf 0.00 2.27 -1.52; Hf 0.00 -3.20 -2.65; Hf 3.16 2.26 -1.53; Hf -3.16 2.26 -1.53"}, "saddle on the terrace": {"energy_over_the_terrace_site_eV": 0.253, "nearest_neighbours_A": "1 Hf at 2.65, 1 Hf at 2.67, 1 Hf at 3.13", "distance_beyond_the_edge's_row_A": -3.86, "height_over_the_edge's_row_A": 2.05, "most_displaced_atom_of_the_slab": "Hf, by 0.14 Å", "adatom's_Hirshfeld_moment_muB": 0.0, "change_in_the_work_function_eV": -0.01, "adatom's_rough_share_of_the_motion_along_the_path": 0.97, "atoms_around_the_adatom_A": "Au 0.00 0.00 0.00; Hf -0.70 -1.09 -2.31; Hf 1.00 1.81 -1.69; Hf -2.12 1.67 -1.58; Hf 2.48 -1.02 -2.17; Hf -0.62 1.26 -4.17; Hf -0.61 4.26 -1.14"}, "site at the brink": {"energy_over_the_terrace_site_eV": 0.202, "nearest_neighbours_A": "1 Hf at 2.70, 2 Hf at 2.72", "distance_beyond_the_edge's_row_A": -1.7, "height_over_the_edge's_row_A": 2.05, "most_displaced_atom_of_the_slab": "Hf, by 0.08 Å", "adatom's_Hirshfeld_moment_muB": 0.0, "change_in_the_work_function_eV": 0.03, "atoms_around_the_adatom_A": "Au 0.00 0.00 0.00; Hf 0.00 2.18 -1.59; Hf 1.62 -0.44 -2.14; Hf -1.63 -0.44 -2.14; Hf 3.17 2.11 -1.59; Hf -3.17 2.11 -1.59; Hf 0.00 -3.15 -2.69"}, "saddle of the descent by a hop": {"energy_over_the_terrace_site_eV": 0.745, "nearest_neighbours_A": "2 Hf at 2.67", "distance_beyond_the_edge's_row_A": 1.44, "height_over_the_edge's_row_A": 1.67, "most_displaced_atom_of_the_slab": "Hf, by 0.05 Å", "adatom's_Hirshfeld_moment_muB": 0.0, "change_in_the_work_function_eV": 0.1, "adatom's_rough_share_of_the_motion_along_the_path": 0.98, "atoms_around_the_adatom_A": "Au 0.00 0.00 0.00; Hf -1.58 -1.00 -1.91; Hf 1.58 -1.00 -1.91; Hf 0.00 -3.55 -2.48; Hf -1.58 1.40 -3.82; Hf 1.59 1.40 -3.82"}, "saddle of the descent by exchange": {"energy_over_the_terrace_site_eV": 0.987, "nearest_neighbours_A": "1 Hf at 2.65, 1 Hf at 2.72, 1 Hf at 2.81, 1 Hf at 3.01", "distance_beyond_the_edge's_row_A": -0.63, "height_over_the_edge's_row_A": 0.98, "most_displaced_atom_of_the_slab": "Hf, by 1.71 Å, with its neighbours 1 Au at 2.65, 1 Hf at 2.67, 1 Hf at 2.95, 1 Hf at 3.09, 1 Hf at 3.11 Å", "adatom's_Hirshfeld_moment_muB": 0.0, "change_in_the_work_function_eV": 0.07, "adatom's_rough_share_of_the_motion_along_the_path": 0.54, "atoms_around_the_adatom_A": "Au 0.00 0.00 0.00; Hf -0.98 2.36 -0.71; Hf 1.45 -1.81 -1.42; Hf -1.78 -1.71 -1.34; Hf 2.84 0.75 -0.68; Hf 1.27 0.65 -3.14; Hf -3.50 0.82 -0.72; Hf -1.81 0.66 -3.17"}, "site at the step's foot": {"energy_over_the_terrace_site_eV": -0.413, "nearest_neighbours_A": "2 Hf at 2.75, 2 Hf at 2.87, 1 Hf at 3.08", "distance_beyond_the_edge's_row_A": 2.45, "height_over_the_edge's_row_A": -0.22, "most_displaced_atom_of_the_slab": "Hf, by 0.06 Å", "adatom's_Hirshfeld_moment_muB": 0.0, "change_in_the_work_function_eV": 0.06, "atoms_around_the_adatom_A": "Au 0.00 0.00 0.00; Hf -1.62 0.00 -2.23; Hf 1.62 0.00 -2.23; Hf 1.58 -2.39 -0.29; Hf -1.58 -2.39 -0.29; Hf 0.00 2.66 -1.55; Hf 0.00 -2.67 -2.79"}, "saddle along the step's foot": {"energy_over_the_terrace_site_eV": 0.058, "nearest_neighbours_A": "1 Hf at 2.60, 1 Hf at 2.79, 1 Hf at 3.08", "distance_beyond_the_edge's_row_A": 3.16, "height_over_the_edge's_row_A": -0.33, "most_displaced_atom_of_the_slab": "Hf, by 0.17 Å", "adatom's_Hirshfeld_moment_muB": 0.0, "change_in_the_work_function_eV": 0.03, "adatom's_rough_share_of_the_motion_along_the_path": 0.95, "atoms_around_the_adatom_A": "Au 0.00 0.00 0.00; Hf 0.65 -0.77 -2.40; Hf -1.03 2.00 -1.65; Hf 0.58 -3.00 -0.39; Hf 2.13 1.92 -1.58; Hf -2.50 -0.72 -2.17; Hf -2.55 -3.16 -0.35"}}, "clean_surface": {"work_function_eV": {"PBEsol": 4.02, "r²SCAN+rVV10": 4.0, "RPBE": 3.8}, "largest_Hirshfeld_moment_of_an_atom_muB": {"PBEsol": 0.0, "r²SCAN+rVV10": 0.83, "RPBE": 0.3}}, "free_atom": {"moment_muB": {"PBEsol": 1.0, "r²SCAN+rVV10": 1.0, "RPBE": 1.0}}, "notes_on_the_results": {"doubts": ["For the clean slab, the program warned in r²SCAN+rVV10 that a lower magnetic order may exist.", "The clean slab is magnetic in r²SCAN+rVV10 (up to 0.83 μB on an atom) and RPBE (up to 0.30 μB on an atom), but not in PBEsol. That magnetism may be an error of the functional, which its values then carry."]}, "run_times": ["r²SCAN+rVV10 relaxation of a bulk metal in the DFT code (2 atoms): 16 s on 8 vCPUs (AMD EPYC).", "r²SCAN+rVV10 relaxation of a clean slab (108 atoms): 585 s on one H100.", "PBEsol relaxation of a bulk metal in the DFT code (2 atoms): 10 s on 8 vCPUs (AMD EPYC).", "PBEsol relaxation of a clean slab, 2 runs (108 atoms): 28 to 57 s each on one H100.", "search for sites and paths on the learned potential PET-MAD-S v1.6.0 (109 atoms): 259 s on 8 vCPUs (Intel Xeon).", "PBEsol single points that steer the search in the DFT code, 4 runs (109 atoms): 23 to 45 s each on one H100.", "search for sites and paths on the learned potential PET-OMAD-S v1.0.0, corrected to the DFT points so far, 4 runs (109 atoms): 162 to 580 s each on 8 vCPUs (AMD EPYC).", "PBEsol points that settle a minimum, and its search for lower states, in the DFT code, 4 runs (109 atoms): 73 to 83 s each on one H100.", "PBEsol points that settle a saddle, and its search for lower states, in the DFT code, 5 runs (109 atoms): 81 to 116 s each on one H100.", "PBEsol single point of a clean slab, with the search for lower states, in the DFT code (108 atoms): 55 s on one H100.", "PBEsol states of a free atom in the DFT code (1 atoms): 10 s on 8 vCPUs (AMD EPYC).", "PBEsol single points for the adatom's vibrations in the DFT code, 6 runs (109 atoms): 45 to 57 s each on one H100.", "r²SCAN+rVV10 single point of a clean slab, with the search for lower states, in the DFT code (108 atoms): 135 s on one H100.", "r²SCAN+rVV10 states of a free atom in the DFT code (1 atoms): 21 s on 8 vCPUs (AMD EPYC).", "r²SCAN+rVV10 points that settle a minimum, and its search for lower states, in the DFT code, 3 runs (109 atoms): 152 to 171 s each on one H100.", "r²SCAN+rVV10 points that settle a saddle, and its search for lower states, in the DFT code, 4 runs (109 atoms): 160 to 258 s each on one H100.", "RPBE relaxation of a bulk metal in the DFT code (2 atoms): 22 s on 8 vCPUs (AMD EPYC).", "RPBE relaxation of a clean slab, 2 runs (108 atoms): 113 to 248 s each on one H100.", "RPBE single point of a clean slab, with the search for lower states, in the DFT code (108 atoms): 318 s on one H100.", "RPBE states of a free atom in the DFT code (1 atoms): 9 s on 8 vCPUs (AMD EPYC).", "RPBE points that settle a minimum, and its search for lower states, in the DFT code, 3 runs (109 atoms): 185 to 258 s each on one H100.", "RPBE points that settle a saddle, and its search for lower states, in the DFT code, 4 runs (109 atoms): 193 to 349 s each on one H100."]}